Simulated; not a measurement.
{"formula": "W2Ir9Pd", "space_group": "P4/mmm", "property": "Mössbauer parameters", "of": {"nucleus": "193Ir"}, "method": {"name": "r²SCAN", "program": "dft", "known_error": "These runs use's own PAW data, which differ from the ground state's."}, "notes": ["Spin–orbit coupling is left out, which can move the gradients at and beside W and Ir. In our tests it moved some heavy elements' by next to nothing, and Bi's in Bi₂Se₃ by over half."], "caution": "Some of these results are doubtful; see the notes after them.", "values": {"sites": {"Ir1": {"isomer_shift_mm_per_s": -0.19, "quadrupole_splitting_mm_per_s": null}, "Ir2": {"isomer_shift_mm_per_s": 0.34, "quadrupole_splitting_mm_per_s": 0.26, "Vzz_1e21_V_per_m2": 1.59, "asymmetry": 0.51, "Vzz_axis": "at right angles to c"}, "Ir3": {"isomer_shift_mm_per_s": 0.5, "quadrupole_splitting_mm_per_s": -0.32, "Vzz_1e21_V_per_m2": -2.11, "asymmetry": 0, "Vzz_axis": "along c"}, "Ir4": {"isomer_shift_mm_per_s": 0.35, "quadrupole_splitting_mm_per_s": 0.09}}, "mean_isomer_shift_mm_per_s": 0.32}, "structure": {"cell": {"a": 3.872, "c": 11.573}, "sites": [["W", "2g", 0, 0, 0.3268], ["Ir", "1c", 0.5, 0.5, 0], ["Ir", "2e", 0, 0.5, 0.5], ["Ir", "2h", 0.5, 0.5, 0.3352], ["Ir", "4i", 0, 0.5, 0.1724], ["Pd", "1a", 0, 0, 0]], "relaxed_in": "r²SCAN", "starting_structure": "a calculated one from the Alexandria database"}, "ground_state": {"method": "r²SCAN", "program": "dft", "energy_above_hull_meV_per_atom": 26, "magnetic_order": "none"}, "notes_on_the_results": {"notes": ["The parameters are for atoms at rest. Velocities are for the γ ray of 73 keV. The splitting has the sign of eQVzz, for the ground level's tabulated quadrupole moment Q of +751 mb (Stone, IAEA, INDC(NDS)-0833, 2021). A site's number counts its element's sites in the structure's order.", "At Ir1 the quadrupole splitting comes out as 0.14 mm/s in size. That isn't given as a value, since a coarser mesh of k-points changes it by 0.13 mm/s.", "At Ir2, a coarser mesh of k-points changes the quadrupole splitting by 0.05 mm/s.", "At Ir4, a coarser mesh of k-points changes the quadrupole splitting by 0.03 mm/s.", "So its gradient, in 10²¹ V/m², isn't given as a value: Vzz = +0.56 at right angles to c and η = 0.22.", "By Löwdin's projections in the DFT code, Ir2's d orbitals hold 7.89 electrons, and dxy + dx²−y² − (dxz + dyz)/2 − dz² is −0.03, with z along the axis of Vzz; Ir3's d orbitals hold 7.86 electrons, and dxy + dx²−y² − (dxz + dyz)/2 − dz² is −0.01, with z along the axis of Vzz; Ir4's d orbitals hold 7.87 electrons, and dxy + dx²−y² − (dxz + dyz)/2 − dz² is 0.00, with z along the axis of Vzz. These counts move charge from anions to cations, so they compare only between sites with like neighbours, and to about 0.03 electron. A positive imbalance makes Vzz more positive, but uneven p orbitals, which aren't counted, often outweigh it.", "The isomer shift is against Ir metal, from the density at the nucleus by a straight line that is fitted to the measured shifts of 7 sites. So few sites make the known error itself unsure, and five of them are complex ions, which we calculated in salts of our own choice."]}, "run_times": {"this_property": ["r²SCAN single point with electric field gradients (12 atoms, 1,152 k-points): 65 s on 4 vCPUs (Intel Xeon).", "r²SCAN single point with electric field gradients on a coarser k-mesh as a check (12 atoms, 486 k-points): 20 s on 4 vCPUs (Intel Xeon).", "r²SCAN single point (12 atoms, 486 k-points): 34 s on 4 vCPUs (AMD EPYC).", "Together these used 7.9 vCPU-minutes."]}}